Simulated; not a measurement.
{"formula": "SrNi3Sn2", "space_group": "C2/m", "property": "optical response and colour of a metal", "method": {"name": "r²SCAN", "program": "dft", "known_error": "In our tests on 21 metals, its reflectance near 633 nm missed the measured one by 4 percentage points in the median, but by 19 to 28 in copper, TiN and AuAl₂, and in an earlier test by 38 in VN."}, "notes": ["The spectrum is that of independent particles, without local fields or spin–orbit coupling. The free electrons' damping isn't calculated, but taken as 0.1 eV. The transitions between bands are smeared by 0.1 eV, and their lifetimes, which would smooth peaks and dips, are left out.", "A reflectance is a flat surface's at normal incidence, and the colour is that of its mirror reflection in daylight. They and ε are means over polarisations. The film is free-standing and has that mean ε, and the sunlight is AM1.5G. The sphere is far smaller than the wavelength, and a value for a range is a mean over photon energy.", "The lowest plasmon is taken as the first energy at which ε₁ rises through zero with an ε₂ under 2, or under 5 if that zero is sharp. The strongest peak of energy loss can lie far higher. Over 8 eV ε₁ often grazes zero, so the plasmon can be many eV wide, and another zero could have counted. Its energy hasn't been tested against measurement."], "caution": "The crystal's structure or ground state is in some doubt; see the notes after the results.", "values": {"unscreened_plasma_energy_of_free_electrons_eV": 3.4, "least_unscreened_plasma_energy_over_polarisations_eV": 2.09, "polarisation_of_plasmon_and_onset": "in the direction in which the crystal conducts best", "lowest_plasmon_eV": 12.55, "interband_onset_eV": null, "reflectance_percent": {"450 nm": 38, "550 nm": 43, "633 nm": 50, "650 nm": 52}, "permittivity_at_633_nm": {"ε1": -3.0, "ε2": 9.5}, "interband_ε2": {"0.5 eV": 80, "0.75 eV": 39, "1 eV": 29, "1.25 eV": 19, "1.5 eV": 14, "2 eV": 9.2, "3 eV": 7.9, "5 eV": 7.0}, "plasmonic_quality_−ε1/ε2_at_633_nm": 0.32, "colour_CIELAB": {"L*": 72, "a*": 2, "b*": 7, "C*": 7}, "sunlight_absorbed_by_an_opaque_piece_percent": 43, "daylight_through_a_10_nm_film_percent": 43, "width_of_hyperbolic_range_eV": 0.0, "absorption_of_a_small_sphere_in_water_um2_per_um3": {"400 to 700 nm": 27, "700 to 1350 nm": 7.0}, "mean_interband_ε2_from_800_to_2500_nm": 32}, "structure": {"cell": {"a": 16.281, "b": 4.323, "c": 7.566, "beta": 116.55}, "sites": [["Sr", "4i", 0.1535, 0, 0.0937], ["Ni", "4i", 0.0076, 0, 0.6594], ["Ni", "4i", 0.3011, 0, 0.5395], ["Ni", "4i", 0.4146, 0, 0.3811], ["Sn", "4i", 0.1649, 0, 0.615], ["Sn", "4i", 0.474, 0, 0.7784]], "relaxed_in": "r²SCAN", "starting_structure": "a calculated one from the Alexandria database"}, "ground_state": {"method": "r²SCAN", "program": "dft", "energy_above_hull_meV_per_atom": 71, "magnetic_order": "none"}, "notes_on_the_results": {"notes": ["The free electrons' plasma energy is 3.40 eV (4.2 along b, 3.6 at 12° from a and 2.1 at 38° from c). The plasmon is given for light polarised in the direction in which the crystal conducts best. That polarisation's ε₁ first rises through zero at 2.84 eV, but with an ε₂ of 8.1 that is too damped to count as a plasmon. The lowest zero that is sharp, or has little loss, is the plasmon at 12.55 eV.", "For light polarised in the direction in which the crystal conducts best, the ε₂ of the transitions between bands is already over 1 at 0.3 eV, the lowest energy that is looked at, so no onset is given. A clear window, in which it stays under 1 just above the plasmon, is looked for only where the plasmon lies under 5 eV.", "At 633 nm, depending on the polarisation, the reflectance runs from 46 to 55%, a contrast of 9 points.", "The absorption of a small sphere of it in water has no strong, clear peak between 0.5 and 5 eV, but rises to 62 μm² per μm³ by 5 eV. The sphere's plasmon needs ε₁ near −3.5 and a small ε₂.", "From 2.11 eV to 3.25 eV, ε₁ is negative for one polarisation and positive for another, and that is the widest of several such stretches. But to count as hyperbolic it has to be larger in size than ε₂ in both, and no such range is 0.05 eV wide. Within that stretch it comes nearest at 2.60 eV, where ε is −1.2 + 7.1i at 11° from a and 1.5 + 9.2i at 16° from c.", "The remaining notes are on the crystal's structure and ground state.", "Another structure of this formula, one built by analogy with a form of SrNi₃Ge₂, in space group P6_3/mmc, lies 24 meV per atom below the crystal."]}, "run_times": {"this_property": ["r²SCAN single point with independent-particle optics (12 atoms, 240 k-points, 60-point k-mesh for the optics, 204 bands, k·p interpolation between the k-points): 71 s on 16 vCPUs (Intel Xeon)."]}}